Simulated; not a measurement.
{"formula": "LaNbO4", "space_group": "I4_1/a", "property": "point defect", "of": {"defect": "interstitial H"}, "method": {"name": "DD-RSH-CAM supercell at one k-point, with the atoms held where r²SCAN left them after a search in PBEsol, and corrected for its size", "program": "VASP 6.6.1, with our DFT code for the band gap and the permittivities, and pydefect 0.10.1 for the correction", "known_error": "Hydrogen's levels were 0.13 eV from measured ones on average in eight semiconductors, though in wide gaps it came out deep where a shallow state is also seen."}, "notes": ["Charges from +1 to −3 were calculated, in a supercell of 60 atoms whose images lie 10.3 Å apart. There, at one mean-value k-point, away from Γ, VASP relaxed 16 defect structures with PBEsol, and then, with r²SCAN, the best at each charge that the defect held. A relaxation stops, often at its first step in the second functional, once it is predicted to gain under 4 meV more in the first or 8 meV in the second, and that gain is counted. One that runs out of steps may have up to 50 meV left. The size correction (after Kumagai and Oba) uses a static permittivity of 13.6 to 18.4 by axis.", "VASP then ran DD-RSH-CAM on four of the defect's structures and on the perfect cell, with the atoms held. Those are the states that were stable in r²SCAN or might become so, and the hybrid hasn't tested any other charge. The valence-band top is the perfect cell's highest level, moved by r²SCAN's step from its k-point to the true top, and the gap of 7.0 eV is DD-RSH-CAM's by our DFT code. DD-RSH-CAM's share of exact exchange falls from 100% at short range to 23% at long range, which is the inverse of the crystal's electronic permittivity, and is half way between at 0.3 Å. Where a band edge is made of d levels whose shell isn't full, DD-RSH-CAM's gap can be far too wide: by 1 to 3 eV in the monoxides from MnO to NiO (Liu et al., 2020, J. Phys.: Condens. Matter 32, 015502). In our tests it is 0.7 eV too wide in TiO₂, whose shell is empty, and in LiCoO₂, whose cobalt has no moment, it is 6.5 eV where HSE06 gives 4.2.", "Only its likeliest places were calculated, so a lower one may have been missed.", "The remaining notes are on the crystal's structure and ground state.", "In a wide-gap oxide of Ti, V, Nb, Ta, Mo or W, the gap in r²SCAN is typically 0 to 15% below the measured edge of absorption, by our tests."], "caution": "Some of these results are doubtful; see the notes after them.", "structure": {"origin_choice": 2, "cell": {"a": 5.406, "c": 11.625}, "sites": [["La", "4a", 0, 0.25, 0.125], ["Nb", "4b", 0, 0.25, 0.625], ["O", "16f", 0.1609, 0.0067, 0.7109]], "relaxed_in": "r²SCAN", "starting_structure": "a calculated one from the Materials Project"}, "values": {"stable_charges": null, "transition_levels": null}, "ground_state": {"method": "r²SCAN", "program": "our DFT code", "energy_above_hull_meV_per_atom": 0, "magnetic_order": "none"}, "notes_on_the_results": {"notes": ["Its levels in DD-RSH-CAM aren't settled, since at a charge of −3 a carrier has a wide orbital, which in so small a cell gains up to 0.4 eV too much by exchange with itself.", "Counting from the valence-band top, the study from r²SCAN's energies, in HSE06's gap of 5.8 eV, has (+1/−1) at 3.95 eV. That puts (+1/−1) 1.82 eV below HSE06's conduction-band bottom.", "These further numbers aren't settled. By DD-RSH-CAM's own states, at +1, 0, −1 and −3, (+1/0) lies 2.08 eV below the conduction-band bottom, (0/−1) lies 2.04 eV below the conduction-band bottom and (−1/−3) lies 0.47 eV below the conduction-band bottom. The energy of so spread an electron depends on the cell. At its one k-point, the perfect crystal's lowest empty level lies 0.00 eV above the conduction-band bottom, and the electron gains up to 0.43 eV by exchange with itself."]}, "run_times": {"this_property": ["Our DFT code, r²SCAN DFPT permittivity and Born charges with their ground state (12 atoms, 75 k-points, further k-points of its own for the field's response): 6 s on 16 vCPUs (AMD EPYC).", "Our DFT code, RPA@r²SCAN dielectric matrix at one q-point with its ground state (12 atoms, 4 k-points, 709 empty bands, 150 eV screening cutoff): 10 s on 16 vCPUs (AMD EPYC).", "Our DFT code, DD-RSH-CAM single point (12 atoms, 32 k-points): 19 s on 16 vCPUs (AMD EPYC).", "Our DFT code, DD-RSH-CAM's screened stand-in single point with band energies (12 atoms, 32 k-points, bands at 4 k-points): 41 s on 16 vCPUs (AMD EPYC).", "Our DFT code, r²SCAN single point (12 atoms, 75 k-points): 7 s on 4 vCPUs (AMD EPYC).", "Our DFT code, HSE06 single point with band energies (12 atoms, 32 k-points, bands at 4 k-points): 38 s on 16 vCPUs (AMD EPYC).", "Our DFT code, r²SCAN single point with band energies (12 atoms, 128 k-points, bands at 4 k-points): 9 s on 4 vCPUs (AMD EPYC).", "Our DFT code, r²SCAN DFPT Γ-point phonons, permittivity and Born charges with their ground state (12 atoms, 75 k-points, further k-points of its own for the field's response): 29 s on 16 vCPUs (AMD EPYC).", "pydefect, finite-size charge corrections, 21 runs: 2 to 3 s each on 4 vCPUs (AMD EPYC), summing to 51 s.", "Its runs, timed or not, include those on the perfect crystal, and the semilocal search for the defect's structures."]}}